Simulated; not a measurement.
{"formula": "LaSc2Cu6", "space_group": "P6/mmm", "property": "relaxed structure and formation energy", "method": {"name": "r²SCAN", "program": "dft", "known_error": "On alloys and other crystals with few anions or none in our tests, it missed measured formation enthalpies by 0.05 eV per atom and volumes by 1.5% on average. Its competing phases and elements may have used any of our builds. Put on one zero, their energies agreed within 0.13 meV per atom in nine of ten, but about one magnetic run in fifty ended in another state."}, "notes": ["A learned potential took the relaxation's first steps, and DFT finished it. No distortion of lower symmetry was looked for, except any that an order of spins or orbitals brings, so the crystal may be unstable against one.", "The hull is built from a list of measured and predicted phases of these elements, in the same method. Most of those were relaxed by a learned potential and then loosely by DFT, which in a few left the potential's cell as it was.", "In our tests the cohesive energies of 22 transition metals missed by 0.4 eV per atom on average, and a compound carries its elements' errors in proportion.", "The states at the Fermi level are averaged over about 0.1 eV.", "The formation energy is relative to double hcp La, hcp Sc (ferromagnetic in r²SCAN, unlike the real metal; the moments lower that metal by about 40 meV per Sc atom) and fcc Cu.", "Our list of phases has no other structure of this formula, so none was compared."], "values": {"formation_energy_eV_per_atom": -0.138, "energy_above_hull_meV_per_atom": 90, "cohesive_energy_eV_per_atom": 4.07, "band_gap_eV": 0.0, "states_at_fermi_level_per_eV_per_atom": 0.7, "unenhanced_sommerfeld_coefficient_mJ_per_K2_per_mol_of_atoms": 1.66, "density_g_per_cm3": 6.6, "volume_Å3_per_atom": 17.06, "magnetic_order": "none", "dimensions_of_bonding": 3, "is_polar": false, "nearest_neighbours_Å": {"Cu–Cu": 2.32, "Sc–Cu": 2.93, "La–Cu": 2.99}, "neighbours": {"La": "12 Cu at 2.99 Å and 2 La at 3.33 Å", "Sc": "12 Cu at 2.93 Å and 2 Sc at 3.33 Å", "Cu": "3 Cu (1 at 2.32 and 2 at 2.49 Å), 4 Sc at 2.93 Å and 2 La at 2.99 Å"}, "lowest_mixture_of_other_formulas": [{"formula": "ScCu2", "space_group": "I4/mmm", "share_of_atoms": 0.667, "formation_energy_eV_per_atom": -0.245, "structure_is_from": "the Materials Project"}, {"formula": "LaCu2", "space_group": "P6/mmm", "share_of_atoms": 0.333, "formation_energy_eV_per_atom": -0.195, "structure_is_from": "the Materials Project"}], "energy_above_that_mixture_meV_per_atom": 90}, "structure": {"cell": {"a": 7.3, "c": 3.327}, "sites": [["La", "1a", 0, 0, 0], ["Sc", "2c", "1/3", "2/3", 0], ["Cu", "6k", 0.3409, 0, 0.5]], "relaxed_in": "r²SCAN", "before_relaxation": {"source": "a calculated one from the Alexandria database", "space_group": "P6/mmm", "cell": {"a": 7.398, "c": 3.307}, "sites": [["La", "1a", 0, 0, 0], ["Sc", "2c", "1/3", "2/3", 0], ["Cu", "6k", 0.3403, 0, 0.5]]}}, "notes_on_the_results": {"notes": ["No lower state came from starting with parallel or opposed spins."]}, "run_times": {"relaxation_and_ground_state": ["The learned potential PET-MAD, first guess at the structure, which DFT may not use (9 atoms): 9 s on 4 vCPUs (AMD EPYC).", "r²SCAN single point, 11 runs: from 12 s (9 atoms, 275 k-points, light settings) to 45 s (18 atoms, 150 k-points, spin-polarised, light settings) on 4 vCPUs (Intel Xeon), summing to 4.2 min.", "r²SCAN single point (18 atoms, 198 k-points, spin-polarised, light settings): 40 s on 16 vCPUs (Intel Xeon).", "r²SCAN relaxation (9 atoms, 275 k-points, 5 steps): 23 s on 4 vCPUs (Intel Xeon).", "r²SCAN single point with band energies (9 atoms, 432 k-points, bands at 144 k-points): 15 s on 16 vCPUs (Intel Xeon).", "Together these used 34 vCPU-minutes."]}}